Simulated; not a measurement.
{"formula": "Cu2ZrAl", "space_group": "P6_3/mmc", "property": "relaxed structure and formation energy", "method": {"name": "r²SCAN", "program": "dft", "known_error": "On alloys and other crystals with few anions or none in our tests, it missed measured formation enthalpies by 0.05 eV per atom and volumes by 1.5% on average. Its competing phases and elements may have used any of our builds. Put on one zero, their energies agreed within 0.13 meV per atom in nine of ten, but about one magnetic run in fifty ended in another state."}, "notes": ["A learned potential took the relaxation's first steps, and DFT finished it. No distortion of lower symmetry was looked for, except any that an order of spins or orbitals brings, so the crystal may be unstable against one.", "The hull is built from a list of measured and predicted phases of these elements, in the same method. Most of those were relaxed by a learned potential and then loosely by DFT, which in a few left the potential's cell as it was.", "In our tests the cohesive energies of 22 transition metals missed by 0.4 eV per atom on average, and a compound carries its elements' errors in proportion.", "The states at the Fermi level are averaged over about 0.1 eV.", "The formation energy is relative to fcc Cu, ω-Zr (lower in r²SCAN than its usual form) and fcc Al."], "values": {"formation_energy_eV_per_atom": -0.395, "energy_above_hull_meV_per_atom": 4, "cohesive_energy_eV_per_atom": 4.66, "band_gap_eV": 0.0, "states_at_fermi_level_per_eV_per_atom": 0.35, "unenhanced_sommerfeld_coefficient_mJ_per_K2_per_mol_of_atoms": 0.82, "density_g_per_cm3": 6.67, "volume_Å3_per_atom": 15.26, "magnetic_order": "none", "dimensions_of_bonding": 3, "is_polar": false, "nearest_neighbours_Å": {"Cu–Al": 2.53, "Cu–Zr": 2.7}, "neighbours": {"Cu": "3 Al at 2.53 Å, 4 Cu (1 at 2.58 and 3 at 2.81 Å) and 4 Zr (1 at 2.70 and 3 at 2.75 Å)", "Zr": "8 Cu (2 at 2.70 and 6 at 2.75 Å) and 6 Al at 3.14 Å", "Al": "6 Cu at 2.53 Å and 6 Zr at 3.14 Å"}, "shortest_distances_of_other_pairs_Å": {"Al–Al": 4.0}, "lowest_mixture_of_other_formulas": [{"formula": "Zr6Cu16Al7", "space_group": "Fm-3m", "share_of_atoms": 0.621, "formation_energy_eV_per_atom": -0.39, "structure_is_from": "the Materials Project"}, {"formula": "ZrCuAl", "space_group": "P-62m", "share_of_atoms": 0.3, "formation_energy_eV_per_atom": -0.475, "structure_is_from": "Alexandria"}, {"formula": "Zr3Cu8", "space_group": "Pnma", "share_of_atoms": 0.079, "formation_energy_eV_per_atom": -0.181, "structure_is_from": "the Materials Project"}], "energy_above_that_mixture_meV_per_atom": 4}, "structure": {"cell": {"a": 4.2, "c": 7.994}, "sites": [["Cu", "4f", "1/3", "2/3", 0.5884], ["Zr", "2c", "1/3", "2/3", 0.25], ["Al", "2a", 0, 0, 0]], "relaxed_in": "r²SCAN", "before_relaxation": {"source": "a calculated one from the Alexandria database", "space_group": "P6_3/mmc", "cell": {"a": 4.231, "c": 8.063}, "sites": [["Cu", "4f", "1/3", "2/3", 0.589], ["Zr", "2c", "1/3", "2/3", 0.25], ["Al", "2a", 0, 0, 0]]}}, "notes_on_the_results": {"notes": ["Another structure of this formula, one from the Materials Project in space group Fm-3m, lies 4 meV per atom above the crystal, which counts as a tie, and its volume is about 2% smaller.", "The relaxed crystal is itself among the listed phases, one from Alexandria.", "No lower state came from starting with parallel or opposed spins."]}, "run_times": {"relaxation_and_ground_state": ["The learned potential PET-MAD, first guess at the structure, which DFT may not use (8 atoms): 12 s on 4 vCPUs (AMD EPYC).", "r²SCAN single point, 9 runs (8 atoms): from 6 s (405 k-points, light settings) to 15 s (405 k-points, spin-polarised, light settings) on 4 vCPUs (AMD EPYC), summing to 90 s.", "r²SCAN single point, 3 runs (16 atoms, spin-polarised, light settings): from 9 s to 11 s (both of those: 250 k-points) on 16 vCPUs (AMD EPYC), summing to 29 s.", "r²SCAN relaxation (8 atoms, 405 k-points, 5 steps): 14 s on 4 vCPUs (AMD EPYC).", "r²SCAN relaxation (8 atoms, 1,008 k-points, 4 steps): 8 s on 16 vCPUs (AMD EPYC).", "r²SCAN single point with band energies (8 atoms, 500 k-points, bands at 168 k-points): 18 s on 4 vCPUs (AMD EPYC).", "Together these used 19 vCPU-minutes."]}}